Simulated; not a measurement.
{"formula": "Y2GaSn", "space_group": "P2_1/m", "property": "Bader charges", "method": {"name": "r²SCAN, with Bader's analysis of the density", "program": "our DFT code", "known_error": "In our tests on over 100 crystals, our DFT code's and VASP's mean charges of an element differed by 0.01 e in the median, and by about 0.3 e at most, in perchlorates, where our DFT code's match a calculation with all the electrons."}, "notes": ["A Bader charge is not an oxidation state: in a salt it's usually smaller, and in an alloy it also counts how the atoms share the space.", "Our own script averages the atoms' charges, and gives any maximum of the density on a bond between two like atoms of a non-metal or metalloid to those atoms.", "Electrons between the atoms, as in an electride, count as an atom's unless the density has a maximum there.", "The values leave out spin–orbit coupling."], "values": {"mean_charges_e": {"Y": 1.55, "Ga": -1.47, "Sn": -1.63}, "mean_basin_volumes_Å3": {"Y": 18.2, "Ga": 30.1, "Sn": 36.3}}, "structure": {"cell": {"a": 5.996, "b": 4.134, "c": 8.7, "beta": 107.64}, "sites": [["Y", "2e", 0.1977, 0.25, 0.4256], ["Y", "2e", 0.7186, 0.25, 0.9363], ["Ga", "2e", 0.1216, 0.25, 0.7923], ["Sn", "2e", 0.6268, 0.25, 0.2891]], "relaxed_in": "r²SCAN", "starting_structure": "a calculated one from the Open Quantum Materials Database"}, "ground_state": {"method": "r²SCAN", "program": "our DFT code", "energy_above_hull_meV_per_atom": 8, "magnetic_order": "none"}, "run_times": {"this_property": ["Our DFT code, r²SCAN single point with Bader charges (8 atoms, 420 k-points): 12 s on 16 vCPUs (AMD EPYC)."]}}